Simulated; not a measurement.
{"formula": "ThAu", "space_group": "Cmcm", "property": "surface energy and work function", "of": {"face": "(0 0 1)", "termination": "ThAu, with ThAu at 2.29 Å beneath it as cut"}, "method": {"name": "r²SCAN on a slab", "program": "dft", "known_error": "In our r²SCAN tests on four faces of Fe and Ni, work functions were 0.25 to 1.0 eV too low, and Fe's mean surface energy matched measurement; other magnets' are untested."}, "notes": ["The slab was started in the crystal's magnetic order, and no other was tried at the face.", "The surface stress is rough: in our test on one face of a metal, it went from 0.8 to 1.9 N/m with the mesh and the thickness.", "The cut breaks 17.4 Th–Au (3.11 Å), 8.7 Th–Th (3.91 Å) and 4.4 Au–Au (2.96 Å) bonds per nm², for the two new faces together.", "The slab is bare and stoichiometric. A learned potential (PET-OMat) chose its cut and starting positions, from which r²SCAN relaxed it. A reconstruction may have been missed, and no other thickness was tried.", "The values leave out spin–orbit coupling."], "caution": "The crystal's structure or ground state is in some doubt; see the notes after the results.", "structure": {"cell": {"a": 3.891, "b": 11.809, "c": 4.588}, "sites": [["Th", "4c", 0, 0.1445, 0.25], ["Au", "4c", 0, 0.4209, 0.25]], "relaxed_in": "r²SCAN", "starting_structure": "a calculated one from the Materials Project", "slab": {"atoms": 12, "thickness_A": 13.8, "surface_cell": {"a": 3.89, "b": 6.22, "gamma": 108.2}}}, "values": {"surface_energy_J_per_m2": 1.32, "work_function_eV": 3.31, "tensile_surface_stress_averaged_over_directions_N_per_m": 1.7, "outer_atoms_move_out_from_slab_middle_A": {"Th": -0.1, "Au": -0.1}}, "ground_state": {"method": "r²SCAN", "program": "dft", "energy_above_hull_meV_per_atom": 0, "magnetic_order": "ferromagnetic", "kind_of_order_is_decided_in_this_method": false}, "notes_on_the_results": {"notes": ["The remaining notes are on the crystal's structure and ground state.", "The magnetic order is undecided, since the lowest states are too close to rank with confidence. DFT often gives a metal weak moments that the real one lacks, so this one's may not be real."]}, "run_times": {"this_property": ["The learned potential PET-OMat, first guess at the structure, which DFT may not use (4 atoms): 11 s on 4 vCPUs (AMD EPYC).", "The learned potential PET-OMat, screening and relaxations of candidate slabs, 3 runs (at most 96 atoms): from 29 s (1 face) to 96 s (12 faces) on 16 vCPUs (AMD EPYC), summing to 2.8 min.", "r²SCAN relaxation in a fixed cell, 6 runs (12 atoms, spin-polarised, cell with vacuum): from 38 s (80 k-points, 5 steps) to 4.8 min (48 k-points, 7 steps) on 16 vCPUs, summing to 15 min.", "r²SCAN single point, 7 runs: from 24 s (12 atoms, 108 k-points, cell with vacuum) to 3.6 min (12 atoms, 108 k-points, spin-polarised, cell with vacuum) on 16 vCPUs, summing to 13 min.", "r²SCAN single point (4 atoms, 1,944 k-points): 62 s on 4 vCPUs (Intel Xeon).", "Together these used 8.3 vCPU-hours.", "These runs were for 4 cuts of its faces together."]}}